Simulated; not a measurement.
{"formula": "Mn11Fe(PO4)12", "space_group": "Pm", "property": "refractive index and optical absorption", "method": {"name": "r²SCAN+U by independent particles, moved to HSE06's gap, without excitons, local fields, phonons or spin–orbit coupling", "program": "dft", "known_error": "We have no test on magnets, and in our tests on 54 other crystals with direct gaps over 1.2 eV, it missed the refractive index measured below the gap by 3% on average."}, "notes": ["In a magnet one shift for all transitions is crude, and those within an ion's own shell, which colour many such crystals, are missing.", "The onsets share the error of HSE06's gap. In our tests on 44 magnetic insulators of 3d metals, HSE06 missed the measured gap, mostly an edge of absorption, by 0.7 eV on average, and was usually too wide.", "Coordinates of k are in the reciprocal axes of the conventional cell.", "The remaining notes are on the crystal's structure and ground state.", "In our tests on oxides, the gap in r²SCAN with a U missed measured ones by 0.5 eV on average, and was about as often too wide as too narrow.", "r²SCAN+U can choose the wrong magnetic order, or give one to a crystal that really has none."], "caution": "The crystal's structure or ground state is in some doubt; see the notes after the results.", "structure": {"cell": {"a": 4.809, "b": 17.786, "c": 9.69, "beta": 90.12}, "sites": [["Mn", "1a", 0, 0, 0], ["Mn", "1a", 0.3321, 0, 0.4999], ["Mn", "1b", 0.5018, 0.5, 0.9286], ["Mn", "2c", 0.0023, 0.334, 0.9997], ["Mn", "2c", 0.3383, 0.3335, 0.4986], ["Mn", "2c", 0.5002, 0.1669, 0.9267], ["Mn", "2c", 0.8325, 0.1671, 0.4259], ["Fe", "1b", 0.8622, 0.5, 0.4373], ["P", "1a", 0.5173, 0, 0.8111], ["P", "1a", 0.8147, 0, 0.3107], ["P", "1b", 0.0254, 0.5, 0.1161], ["P", "1b", 0.316, 0.5, 0.6218], ["P", "2c", 0.0183, 0.167, 0.1156], ["P", "2c", 0.316, 0.1672, 0.6152], ["P", "2c", 0.5195, 0.3334, 0.8109], ["P", "2c", 0.817, 0.3349, 0.3113], ["O", "1a", 0.129, 0, 0.3358], ["O", "1a", 0.2033, 0, 0.8362], ["O", "1a", 0.565, 0, 0.6552], ["O", "1a", 0.7665, 0, 0.1548], ["O", "1b", 0.0761, 0.5, 0.2706], ["O", "1b", 0.2571, 0.5, 0.7764], ["O", "1b", 0.6257, 0.5, 0.5976], ["O", "1b", 0.7111, 0.5, 0.0903], ["O", "2c", 0.0667, 0.1671, 0.2716], ["O", "2c", 0.1319, 0.3344, 0.336], ["O", "2c", 0.1645, 0.0993, 0.0462], ["O", "2c", 0.165, 0.2344, 0.0461], ["O", "2c", 0.1705, 0.4324, 0.0454], ["O", "2c", 0.1648, 0.4332, 0.5486], ["O", "2c", 0.1689, 0.0997, 0.5452], ["O", "2c", 0.1698, 0.235, 0.5459], ["O", "2c", 0.2054, 0.3333, 0.8357], ["O", "2c", 0.268, 0.1668, 0.771], ["O", "2c", 0.5677, 0.3337, 0.6549], ["O", "2c", 0.6299, 0.1672, 0.5899], ["O", "2c", 0.6668, 0.4009, 0.8802], ["O", "2c", 0.6644, 0.0676, 0.8807], ["O", "2c", 0.666, 0.2657, 0.8802], ["O", "2c", 0.6685, 0.0676, 0.3803], ["O", "2c", 0.6709, 0.267, 0.3805], ["O", "2c", 0.704, 0.167, 0.0907], ["O", "2c", 0.6728, 0.4025, 0.3823], ["O", "2c", 0.7694, 0.3349, 0.1553]], "relaxed_in": "r²SCAN+U (U = 1.7 eV on Mn and 2.5 eV on Fe)", "starting_structure": "a calculated one from the Materials Project"}, "values": {"refractive_index_at_long_wavelengths": 1.87, "electronic_permittivity": 3.5, "refractive_index_at_589_nm": 1.94, "refractive_index_at_589_nm_by_polarisation": {"at 4° from a": 1.85, "along b": 1.98, "nearly perpendicular to the ab plane": 1.99}, "birefringence_at_long_wavelengths": 0.113, "birefringence_at_589_nm": 0.138, "abbe_number": 13, "onset_of_direct_absorption_at_1_per_μm_eV": 2.94, "onset_above_band_gap_eV": 0.01, "onset_of_direct_absorption_at_10_per_μm_eV": 3.95, "direct_absorption_at_589_nm_per_μm": 0, "efficiency_of_an_ideal_solar_cell_0.5_μm_thick_by_direct_absorption_percent": 5.0}, "ground_state": {"method": "r²SCAN+U", "program": "dft", "energy_above_hull_meV_per_atom": 15, "magnetic_order": "ferrimagnetic", "kind_of_order_is_decided_in_this_method": false}, "notes_on_the_results": {"notes": ["Every transition is moved up by 1.46 eV, which makes the least direct gap 2.93 eV, as in HSE06. That is also its band gap. The calculated cell is nearly 3 copies of a smaller one, whose bands it folds together, so the least direct gap here may be an indirect gap of that smaller cell.", "The transition across r²SCAN+U's least direct gap, at the zone-boundary point k = (0.5, 0, 0) in this cell's folded zone, is weak: its Kane energy 2|p|²/m is 0.21 eV, as a mean over polarisations. The first transition at that point whose mean Kane energy is 1 eV or more lies 1.28 eV higher.", "Some polarisation reaches 1 per μm at 2.93 eV, and at 3.82 eV all of them do, a spread of 0.89 eV. The first polarisation lies along b and the last at 16° from a, 90° apart.", "Up to 10 eV, the mean ε₂, smoothed by 0.1 eV, has peaks of 1.0 at 3.3 eV, 2.4 at 4.2 eV, 2.3 at 7.4 eV and 1.4 at 9.3 eV.", "Sunlight (AM1.5G) offers 2.3 mA/cm² above the band gap of 2.93 eV, of which a film 500 nm thick on a mirror, with no reflection at its front, absorbs 2.1. With only the radiative loss of a perfect absorber with that gap, a film's efficiency would be 5.0%.", "The remaining notes are on the crystal's structure and ground state.", "The magnetic order is undecided, since the lowest states are too close to rank with confidence."]}, "run_times": {"this_property": ["HSE06 single point with band energies (72 atoms, 8 k-points, bands at 6 k-points, spin-polarised): 8.1 min on 32 vCPUs (Intel Xeon).", "r²SCAN+U single point with independent-particle optics (72 atoms, 56 k-points, 28-point k-mesh for the optics, 514 bands, k·p interpolation between the k-points, spin-polarised): 8.9 min on 16 vCPUs (Intel Xeon).", "r²SCAN+U single point with independent-particle optics (72 atoms, 56 k-points, 1 k-point for the optics, 148 empty bands, spin-polarised): 9.3 min on 16 vCPUs (AMD EPYC).", "Together these used 9.2 vCPU-hours."]}}